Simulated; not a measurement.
{"formula": "C5H15B10IO2", "space_group": "P-1", "property": "electric field gradients and quadrupole couplings", "method": {"name": "r²SCAN+rVV10", "program": "dft", "known_error": "In our tests on 74 crystals, 83 quadrupole couplings of various elements lay typically 10% from the measured ones, and within 25% four times in five, though small ones can be far off."}, "notes": ["The gradients are for atoms at rest. Vzz is the tensor's principal value of largest size. A coupling is the size of eQVzz/h, for the isotope's tabulated quadrupole moment Q (Stone, IAEA, INDC(NDS)-0833, 2021). A site's number counts its element's sites in the structure's order.", "Spin–orbit coupling is left out, which can move the gradients at and beside I. In our tests it moved some heavy elements' by next to nothing, and Bi's in Bi₂Se₃ by over half.", "Our tests had no ²H. Where water or a CH₃, NH₃ or NH₄ group turns, a measured coupling is an average, and can be far smaller.", "The remaining notes are on the crystal's structure and ground state.", "In a crystal of molecules, the gap in r²SCAN+rVV10 was typically 35 to 45% narrower than by G₀W₀ in our tests.", "With spin–orbit coupling a gap in r²SCAN+rVV10 is usually too narrow, so it needn't be nearer the real one than the gap without."], "caution": "Some of these results are doubtful; see the notes after them.", "values": {"sites": {"C1": {"Vzz_1e21_V_per_m2": 0.87, "asymmetry": 0.13}, "C2": {"Vzz_1e21_V_per_m2": 5.52, "asymmetry": 0.06}, "C3": {"Vzz_1e21_V_per_m2": 1.76, "asymmetry": 0.44}, "C4": {"Vzz_1e21_V_per_m2": 2.86, "asymmetry": 0.72}, "C5": {"Vzz_1e21_V_per_m2": -2.4, "asymmetry": 0.97}, "H1": {"Vzz_1e21_V_per_m2": 2.05, "asymmetry": 0.0, "isotope": "2H", "quadrupole_coupling_size_MHz": 0.141, "highest_NQR_line_MHz": 0.106}, "H2": {"Vzz_1e21_V_per_m2": 2.79, "asymmetry": 0.03, "isotope": "2H", "quadrupole_coupling_size_MHz": 0.193, "highest_NQR_line_MHz": 0.146}, "H3": {"Vzz_1e21_V_per_m2": 2.02, "asymmetry": 0.01, "isotope": "2H", "quadrupole_coupling_size_MHz": 0.14, "highest_NQR_line_MHz": 0.105}, "H4": {"Vzz_1e21_V_per_m2": 2.01, "asymmetry": 0.03, "isotope": "2H", "quadrupole_coupling_size_MHz": 0.139, "highest_NQR_line_MHz": 0.105}, "H5": {"Vzz_1e21_V_per_m2": 2.82, "asymmetry": 0.03, "isotope": "2H", "quadrupole_coupling_size_MHz": 0.195, "highest_NQR_line_MHz": 0.148}, "H6": {"Vzz_1e21_V_per_m2": 2.03, "asymmetry": 0.03, "isotope": "2H", "quadrupole_coupling_size_MHz": 0.141, "highest_NQR_line_MHz": 0.107}, "H7": {"Vzz_1e21_V_per_m2": 2.05, "asymmetry": 0.02, "isotope": "2H", "quadrupole_coupling_size_MHz": 0.142, "highest_NQR_line_MHz": 0.107}, "H8": {"Vzz_1e21_V_per_m2": 2.82, "asymmetry": 0.03, "isotope": "2H", "quadrupole_coupling_size_MHz": 0.195, "highest_NQR_line_MHz": 0.148}, "H9": {"Vzz_1e21_V_per_m2": 2.72, "asymmetry": 0.09, "isotope": "2H", "quadrupole_coupling_size_MHz": 0.188, "highest_NQR_line_MHz": 0.145}, "H10": {"Vzz_1e21_V_per_m2": 2.07, "asymmetry": 0.0, "isotope": "2H", "quadrupole_coupling_size_MHz": 0.143, "highest_NQR_line_MHz": 0.107}, "H11": {"Vzz_1e21_V_per_m2": 2.68, "asymmetry": 0.08, "isotope": "2H", "quadrupole_coupling_size_MHz": 0.185, "highest_NQR_line_MHz": 0.143}, "H12": {"Vzz_1e21_V_per_m2": 2.04, "asymmetry": 0.03, "isotope": "2H", "quadrupole_coupling_size_MHz": 0.141, "highest_NQR_line_MHz": 0.107}, "H13": {"Vzz_1e21_V_per_m2": 2.05, "asymmetry": 0.02, "isotope": "2H", "quadrupole_coupling_size_MHz": 0.142, "highest_NQR_line_MHz": 0.107}, "H14": {"Vzz_1e21_V_per_m2": 2.03, "asymmetry": 0.02, "isotope": "2H", "quadrupole_coupling_size_MHz": 0.141, "highest_NQR_line_MHz": 0.106}, "H15": {"Vzz_1e21_V_per_m2": 2.77, "asymmetry": 0.03, "isotope": "2H", "quadrupole_coupling_size_MHz": 0.191, "highest_NQR_line_MHz": 0.145}, "B1": {"Vzz_1e21_V_per_m2": -1.75, "asymmetry": 0.54, "isotope": "11B", "quadrupole_coupling_size_MHz": 1.72, "highest_NQR_line_MHz": 0.902}, "B2": {"Vzz_1e21_V_per_m2": -1.32, "asymmetry": 0.14, "isotope": "11B", "quadrupole_coupling_size_MHz": 1.3, "highest_NQR_line_MHz": 0.652}, "B3": {"Vzz_1e21_V_per_m2": -1.23, "asymmetry": 0.11, "isotope": "11B", "quadrupole_coupling_size_MHz": 1.21, "highest_NQR_line_MHz": 0.605}, "B4": {"Vzz_1e21_V_per_m2": -1.74, "asymmetry": 0.54, "isotope": "11B", "quadrupole_coupling_size_MHz": 1.71, "highest_NQR_line_MHz": 0.896}, "B5": {"Vzz_1e21_V_per_m2": -2.07, "asymmetry": 0.28, "isotope": "11B", "quadrupole_coupling_size_MHz": 2.03, "highest_NQR_line_MHz": 1.03}, "B6": {"Vzz_1e21_V_per_m2": -1.3, "asymmetry": 0.17, "isotope": "11B", "quadrupole_coupling_size_MHz": 1.28, "highest_NQR_line_MHz": 0.641}, "B7": {"Vzz_1e21_V_per_m2": 0.61, "asymmetry": 0.27, "isotope": "11B", "quadrupole_coupling_size_MHz": 0.596, "highest_NQR_line_MHz": 0.302}, "B8": {"Vzz_1e21_V_per_m2": -1.63, "asymmetry": 0.48, "isotope": "11B", "quadrupole_coupling_size_MHz": 1.6, "highest_NQR_line_MHz": 0.833}, "B9": {"Vzz_1e21_V_per_m2": -2.07, "asymmetry": 0.29, "isotope": "11B", "quadrupole_coupling_size_MHz": 2.03, "highest_NQR_line_MHz": 1.03}, "B10": {"Vzz_1e21_V_per_m2": -1.66, "asymmetry": 0.47, "isotope": "11B", "quadrupole_coupling_size_MHz": 1.63, "highest_NQR_line_MHz": 0.846}, "O1": {"Vzz_1e21_V_per_m2": 14.7, "asymmetry": 0.27, "isotope": "17O", "quadrupole_coupling_size_MHz": 9.07, "highest_NQR_line_MHz": 2.68}, "O2": {"Vzz_1e21_V_per_m2": -14.6, "asymmetry": 0.01, "isotope": "17O", "quadrupole_coupling_size_MHz": 9.06, "highest_NQR_line_MHz": 2.72}, "I": {"Vzz_1e21_V_per_m2": 78.0, "asymmetry": 0.03, "Vzz_axis": "towards a neighbouring B", "isotope": "127I", "quadrupole_coupling_size_MHz": 1297, "highest_NQR_line_MHz": 389}}}, "structure": {"cell": {"a": 6.444, "b": 10.5, "c": 10.883, "alpha": 66.07, "beta": 88.82, "gamma": 80.28}, "sites": [["C", "2i", 0.0584, 0.0539, 0.3259], ["C", "2i", 0.1563, 0.8555, 0.7129], ["C", "2i", 0.2582, 0.4708, 0.7982], ["C", "2i", 0.2947, 0.6125, 0.791], ["C", "2i", 0.4326, 0.3374, 0.8941], ["H", "2i", 0.0787, 0.8066, 0.0136], ["H", "2i", 0.0469, 0.9457, 0.3422], ["H", "2i", 0.0928, 0.72, 0.3196], ["H", "2i", 0.1339, 0.4872, 0.2061], ["H", "2i", 0.1228, 0.0524, 0.4184], ["H", "2i", 0.1307, 0.5442, 0.5612], ["H", "2i", 0.1672, 0.4035, 0.0372], ["H", "2i", 0.1677, 0.0925, 0.2469], ["H", "2i", 0.2203, 0.8453, 0.809], ["H", "2i", 0.2332, 0.0311, 0.8632], ["H", "2i", 0.2706, 0.8935, 0.637], ["H", "2i", 0.345, 0.8566, 0.1487], ["H", "2i", 0.3956, 0.1143, 0.0852], ["H", "2i", 0.422, 0.5472, 0.3316], ["H", "2i", 0.448, 0.6341, 0.0584], ["B", "2i", 0.0153, 0.4255, 0.8049], ["B", "2i", 0.0476, 0.2946, 0.7394], ["B", "2i", 0.0559, 0.244, 0.917], ["B", "2i", 0.1729, 0.4448, 0.6649], ["B", "2i", 0.1859, 0.3607, 0.9522], ["B", "2i", 0.2383, 0.1495, 0.8455], ["B", "2i", 0.3114, 0.274, 0.6903], ["B", "2i", 0.3255, 0.1915, 0.9757], ["B", "2i", 0.4435, 0.3909, 0.7238], ["B", "2i", 0.4826, 0.2092, 0.8362], ["O", "2i", 0.1365, 0.7138, 0.7254], ["O", "2i", 0.4502, 0.6244, 0.8428], ["I", "2i", 0.3962, 0.2189, 0.5209]], "relaxed_in": "r²SCAN+rVV10", "starting_structure": "a measured one from the Crystallography Open Database"}, "ground_state": {"method": "r²SCAN+rVV10", "program": "dft", "energy_above_hull_meV_per_atom": 225, "magnetic_order": "none"}, "notes_on_the_results": {"notes": ["By Löwdin's projections, I's p orbital along the axis of Vzz holds 1.29 electrons, and the two across it 1.93 each on average. These counts move charge from anions to cations, so they compare only between sites with like neighbours, and to about 0.03 electron. In our tests such counts followed large changes of a gradient, but not always those of about 10%.", "Where the asymmetry is near 1, Vzz's sign and axis say little.", "The remaining notes are on the crystal's structure and ground state.", "Its volume ends 5% smaller than in the measured structure from which it began. The calculation leaves out thermal and zero-point expansion."]}, "run_times": {"this_property": ["r²SCAN+rVV10 single point with electric field gradients (66 atoms, 72 k-points): 42 s on 16 vCPUs (Intel Xeon).", "r²SCAN+rVV10 single point (66 atoms, 72 k-points): 52 s on 16 vCPUs (AMD EPYC).", "Together these used 25 vCPU-minutes."]}}